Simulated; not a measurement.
{"formula": "Zn2FeV3O8", "space_group": "R-3m", "property": "magnetic ordering temperature, exchange couplings and magnons", "method": {"name": "r²SCAN linear response, with a classical Monte Carlo", "program": "The DFT code and UppASD 6.0.2"}, "notes": ["The spins are turned slightly, with all the electrons free to relax, and the energy is mapped on E = −Σ J e·e over pairs of unit vectors, so a positive J favours parallel spins.", "In a ferrimagnet the Curie–Weiss temperature describes only the susceptibility far above the transition, and says little about the transition itself.", "The response leaves out the U with which the crystal was relaxed.", "The Curie–Weiss temperature is much rougher than an ordering temperature, and can have the wrong sign where couplings compete.", "A coupling's neighbours are the number of such pairs that an atom of its first site has, on average.", "The remaining notes are on the crystal's structure and ground state.", "In our tests on oxides, the gap in r²SCAN with a U missed measured ones by 0.5 eV on average, and was about as often too wide as too narrow.", "r²SCAN+U can choose the wrong magnetic order, or give one to a crystal that really has none."], "caution": "Some of these results are doubtful; see the notes after them.", "values": {"curie_temperature_K": 232, "mean_field_temperature_K": 387, "curie_weiss_temperature_K": -248, "model_keeps_the_order": true, "magnon_bandwidth_meV": 124, "spin_wave_stiffness_meV_Å2": 918, "exchange_stiffness_pJ_per_m": 2.5, "mean_spins_with_what_they_induce_μB": {"Fe": 4.7, "V": 1.9}, "chief_couplings": [{"pair": "V–V", "distance_Å": 2.98, "neighbours": 4, "spins": "parallel", "J_meV": 12.4}, {"pair": "V–V", "distance_Å": 5.16, "neighbours": 4, "spins": "parallel", "J_meV": -1.1}, {"pair": "V–V", "distance_Å": 5.16, "neighbours": 4, "spins": "parallel", "J_meV": 0.0}, {"pair": "V–V", "distance_Å": 5.95, "neighbours": 2, "spins": "parallel", "J_meV": 0.6}, {"pair": "V–V", "distance_Å": 5.95, "neighbours": 10, "spins": "parallel", "J_meV": -0.2}, {"pair": "Fe–V", "distance_Å": 2.98, "neighbours": 6, "spins": "opposed", "J_meV": -22.1}, {"pair": "Fe–Fe", "distance_Å": 5.95, "neighbours": 6, "spins": "parallel", "J_meV": -1.1}, {"pair": "Fe–Fe", "distance_Å": 5.95, "neighbours": 6, "spins": "parallel", "J_meV": -0.2}]}, "structure": {"cell": {"a": 5.951, "c": 14.595}, "sites": [["Zn", "6c", 0, 0, 0.3758], ["Fe", "3a", 0, 0, 0], ["V", "9d", 0.5, 0, 0.5], ["O", "6c", 0, 0, 0.2387], ["O", "18h", 0.1539, 0.8461, 0.0867]], "relaxed_in": "r²SCAN+U (U = 2.5 eV on Fe and 1 eV on V)", "starting_structure": "a guess, made by putting other elements into another crystal's structure, and relaxing or resizing it with learned potentials"}, "ground_state": {"method": "r²SCAN+U", "program": "dft", "energy_above_hull_meV_per_atom": 1, "magnetic_order": "ferrimagnetic"}, "notes_on_the_results": {"notes": ["In this calculation it is an insulator, with a gap of 0.21 eV. That is judged on a k-mesh, between whose points so narrow a gap may close.", "All of one atom's couplings add up to: Fe +127, V +88.5 meV. In such a sum each counts as positive where it favours this order. The model fades them out between 7 and 14 Å, and each sum is of the faded ones, though the chief couplings are given whole. In the model, parallel spins lie 68 meV per spin above this order, with the structure held.", "In the model this order is stable against every small turn, so no spiral, canting or other order lies lower.", "The magnons are from linear spin-wave theory without anisotropy. Their stiffness is the geometric mean of three principal values that run from 720 to 1500 meV Å².", "The response is on a k-mesh of 216 points, with a smearing of 0.05 eV.", "With the same couplings, quantum spins that all had one S would have mean-field and Curie–Weiss temperatures (S + 1)/S times as large as these classical ones. But the model's moments differ in size, and if the real spins do too, no such factor holds.", "For Cr, Mn, Fe and Ni, r²SCAN's couplings are usually too strong (judging by Alaei et al., arXiv:2504.15764). Classical spins order too low, which partly hides that in the temperature."]}, "run_times": {"this_property": ["r²SCAN single point (14 atoms, 5×5×5 k-mesh, spin-polarised, light settings): 22 s on 4 vCPUs (AMD EPYC).", "r²SCAN single point with exchange couplings (14 atoms, 6×6×6 k-mesh, spin-polarised): 3.2 min on 16 vCPUs (Intel Xeon).", "UppASD, classical Heisenberg Monte Carlo temperature scan with the model's ground state and spin waves (4 spins and 612 couplings per cell, supercells of some thousands of spins): 2.1 min on 2 vCPUs (AMD EPYC).", "Together these used 58 vCPU-minutes."]}}